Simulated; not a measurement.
{"formula": "LuRuGa2", "space_group": "P2_1/m", "property": "electric field gradients and quadrupole couplings", "method": {"name": "r²SCAN", "program": "dft", "known_error": "In our tests on 74 crystals, 83 quadrupole couplings of various elements lay typically 10% from the measured ones, and within 25% four times in five, though small ones can be far off."}, "notes": ["The gradients are for atoms at rest. Vzz is the tensor's principal value of largest size. A coupling is the size of eQVzz/h, for the isotope's tabulated quadrupole moment Q (Stone, IAEA, INDC(NDS)-0833, 2021).", "Spin–orbit coupling is left out, which can move the gradients at and beside Lu. In our tests it moved some heavy elements' by next to nothing, and Bi's in Bi₂Se₃ by over half."], "caution": "Some of these results are doubtful; see the notes after them.", "values": {"sites": {"Lu": {"Vzz_1e21_V_per_m2": -14.7, "asymmetry": 0.76, "isotope": "175Lu", "quadrupole_coupling_size_MHz": 1241, "highest_NQR_line_MHz": 249}, "Ru": {"Vzz_1e21_V_per_m2": -4.64, "asymmetry": 0.23, "isotope": "101Ru", "quadrupole_coupling_size_MHz": 51.6, "highest_NQR_line_MHz": 15.3}, "Ga": {"Vzz_1e21_V_per_m2": 6.81, "asymmetry": 0.93, "Vzz_axis": "at 89° to its shortest bond (to Ga)", "isotope": "69Ga", "quadrupole_coupling_size_MHz": 28.2, "highest_NQR_line_MHz": 16.0}}}, "structure": {"cell": {"a": 4.398, "b": 6.254, "c": 5.289, "beta": 108}, "sites": [["Lu", "2e", 0.0566, 0.25, 0.1511], ["Ru", "2e", 0.8652, 0.25, 0.6007], ["Ga", "4f", 0.4077, 0.0499, 0.7257]], "relaxed_in": "r²SCAN", "starting_structure": "a calculated one from the Open Quantum Materials Database"}, "ground_state": {"method": "r²SCAN", "program": "dft", "energy_above_hull_meV_per_atom": 19, "magnetic_order": "none"}, "notes_on_the_results": {"notes": ["By Löwdin's projections, Ga's p orbital along the axis of Vzz holds 0.69 electrons, and the two across it 0.79 each on average. These counts move charge from anions to cations, so they compare only between sites with like neighbours, and to about 0.03 electron. In our tests an imbalance of under 0.2 electron followed the gradient poorly.", "At Lu and Ru, a coarser mesh of k-points may change the gradient by up to a quarter, or by 0.04 × 10²¹ V/m² where it is small.", "Where the asymmetry is near 1, Vzz's sign and axis say little."]}, "run_times": {"this_property": ["r²SCAN single point with electric field gradients, 2 runs (8 atoms): 38 s (1,344 k-points) and 1.7 min (2,772 k-points) on 16 vCPUs (Intel Xeon).", "r²SCAN single point (8 atoms, 630 k-points): 32 s on 16 vCPUs (Intel Xeon).", "Together these used 46 vCPU-minutes."]}}